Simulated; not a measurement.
{"series": "surface segregation, as the face changes (dopant: As; crystal: Ge; cover: H)", "what_changes": "the face", "about": "These values are gathered from the members' own records, and the series may have further members that aren't given here. A pair of members is compared in the methods that have both. The methods disagree on it if two put it in opposite orders, each by more than any stated margin, and it's otherwise too close to tell if one is within that margin. Signs are counted likewise. A percentage is null where the mean size is within the margin. Agreement between methods doesn't show that they're right.", "quantities": [{"quantity": "the segregation energy from a deep layer to the lowest site in the outermost layer of the atoms that it replaces, with any cover left in place, in eV", "methods_and_checks": ["Plane-wave PAW DFT on slabs in the DFT code, with no zero-point terms. The structures were relaxed with r²SCAN+rVV10, and any other method is a single point on those. This sort of step missed our check against measurements. Against 6 measured segregation enthalpies on Si(001) and Ge(001), r²SCAN+rVV10 was off by 0.29 eV on average (53% of their mean size), and too low in 4. On the same structures the error was 0.30 eV (53%) in HSE06-D3(BJ), 0.26 eV (47%) in rev-vdW-DF2, 0.28 eV (51%) in RPBE. Of 9 differences over 0.3 eV between those cases, r²SCAN+rVV10 had the right sign in 8, and was off by 0.39 eV (72%) on average. The references are all one laboratory's, from growth that may not have reached equilibrium, and no compound was checked. RPBE has no dispersion term, so can put a state that dispersion binds, as it does a large adsorbed molecule, far too high. The methods' agreement is therefore also counted without it. "], "members": [{"member": "(001)-2×1, in a cell of four dimers", "r²SCAN+rVV10": 0.07, "HSE06-D3(BJ)": 0.09, "rev-vdW-DF2": 0.06, "RPBE": 0.08}, {"member": "(110)", "r²SCAN+rVV10": 0.23, "HSE06-D3(BJ)": 0.21, "rev-vdW-DF2": 0.3, "RPBE": 0.34}, {"member": "(111)", "r²SCAN+rVV10": 0.13, "HSE06-D3(BJ)": 0.11, "rev-vdW-DF2": 0.18, "RPBE": 0.22}], "agreement": {"margin": 0.03, "all methods but RPBE": {"on_each_member's_sign": {"agree": 3, "disagree": 0}, "on_each_pair's_order": {"agree": 2, "disagree": 0, "too_close_to_tell": 1}}, "all methods": {"on_each_member's_sign": {"agree": 3, "disagree": 0}, "on_each_pair's_order": {"agree": 2, "disagree": 0, "too_close_to_tell": 1}}, "HSE06-D3(BJ) against r²SCAN+rVV10": {"on_each_member's_sign": {"agree": 3, "disagree": 0}, "on_each_pair's_order": {"agree": 2, "disagree": 0, "too_close_to_tell": 1}, "mean_difference": -0.00667, "mean_absolute_difference_as_percent_of_the_mean_size": 14.0, "mean_absolute_difference_in_changes_between_members_as_percent_of_their_mean_size": 25.0}, "rev-vdW-DF2 against r²SCAN+rVV10": {"on_each_member's_sign": {"agree": 3, "disagree": 0}, "on_each_pair's_order": {"agree": 3, "disagree": 0}, "mean_difference": 0.0367, "mean_absolute_difference_as_percent_of_the_mean_size": 30.2, "mean_absolute_difference_in_changes_between_members_as_percent_of_their_mean_size": 50.0}, "RPBE against r²SCAN+rVV10": {"on_each_member's_sign": {"agree": 3, "disagree": 0}, "on_each_pair's_order": {"agree": 3, "disagree": 0}, "mean_difference": 0.07, "mean_absolute_difference_as_percent_of_the_mean_size": 48.8, "mean_absolute_difference_in_changes_between_members_as_percent_of_their_mean_size": 62.5}}}, {"quantity": "the segregation energy from a deep layer to the lowest site in the second outermost layer of the atoms that it replaces, with any cover left in place, in eV", "methods_and_checks": ["Plane-wave PAW DFT on slabs in the DFT code, with no zero-point terms. The structures were relaxed with r²SCAN+rVV10, and any other method is a single point on those. This sort of step missed our check against measurements. Against 6 measured segregation enthalpies on Si(001) and Ge(001), r²SCAN+rVV10 was off by 0.29 eV on average (53% of their mean size), and too low in 4. On the same structures the error was 0.30 eV (53%) in HSE06-D3(BJ), 0.26 eV (47%) in rev-vdW-DF2, 0.28 eV (51%) in RPBE. Of 9 differences over 0.3 eV between those cases, r²SCAN+rVV10 had the right sign in 8, and was off by 0.39 eV (72%) on average. The references are all one laboratory's, from growth that may not have reached equilibrium, and no compound was checked. RPBE has no dispersion term, so can put a state that dispersion binds, as it does a large adsorbed molecule, far too high. The methods' agreement is therefore also counted without it. "], "members": [{"member": "(001)-2×1, in a cell of four dimers", "r²SCAN+rVV10": -0.17, "HSE06-D3(BJ)": -0.17, "rev-vdW-DF2": -0.15, "RPBE": -0.15}, {"member": "(110)", "r²SCAN+rVV10": 0.09, "HSE06-D3(BJ)": 0.08, "rev-vdW-DF2": 0.09, "RPBE": 0.1}, {"member": "(111)", "note": "On a finer k-mesh, r²SCAN+rVV10 gives 0.05 eV.", "r²SCAN+rVV10": 0.07, "HSE06-D3(BJ)": 0.06, "rev-vdW-DF2": 0.1, "RPBE": 0.13}], "agreement": {"margin": 0.03, "all methods but RPBE": {"on_each_member's_sign": {"agree": 3, "disagree": 0}, "on_each_pair's_order": {"agree": 2, "disagree": 0, "too_close_to_tell": 1}}, "all methods": {"on_each_member's_sign": {"agree": 3, "disagree": 0}, "on_each_pair's_order": {"agree": 2, "disagree": 0, "too_close_to_tell": 1}}, "HSE06-D3(BJ) against r²SCAN+rVV10": {"on_each_member's_sign": {"agree": 3, "disagree": 0}, "on_each_pair's_order": {"agree": 2, "disagree": 0, "too_close_to_tell": 1}, "mean_difference": -0.00667, "mean_absolute_difference_as_percent_of_the_mean_size": 6.1, "mean_absolute_difference_in_changes_between_members_as_percent_of_their_mean_size": 3.8}, "rev-vdW-DF2 against r²SCAN+rVV10": {"on_each_member's_sign": {"agree": 3, "disagree": 0}, "on_each_pair's_order": {"agree": 2, "disagree": 0, "too_close_to_tell": 1}, "mean_difference": 0.0167, "mean_absolute_difference_as_percent_of_the_mean_size": 15.2, "mean_absolute_difference_in_changes_between_members_as_percent_of_their_mean_size": 11.5}, "RPBE against r²SCAN+rVV10": {"on_each_member's_sign": {"agree": 3, "disagree": 0}, "on_each_pair's_order": {"agree": 2, "disagree": 0, "too_close_to_tell": 1}, "mean_difference": 0.03, "mean_absolute_difference_as_percent_of_the_mean_size": 27.3, "mean_absolute_difference_in_changes_between_members_as_percent_of_their_mean_size": 19.2}}}, {"quantity": "the segregation energy from a deep layer to a bare top site, whose covering atom goes to the gas as half a molecule, in eV", "methods_and_checks": ["Plane-wave PAW DFT on slabs in the DFT code, with no zero-point terms. The structures were relaxed with r²SCAN+rVV10, and any other method is a single point on those. This sort of step missed our check against measurements. Against 6 measured segregation enthalpies on Si(001) and Ge(001), r²SCAN+rVV10 was off by 0.29 eV on average (53% of their mean size), and too low in 4. On the same structures the error was 0.30 eV (53%) in HSE06-D3(BJ), 0.26 eV (47%) in rev-vdW-DF2, 0.28 eV (51%) in RPBE. Of 9 differences over 0.3 eV between those cases, r²SCAN+rVV10 had the right sign in 8, and was off by 0.39 eV (72%) on average. The references are all one laboratory's, from growth that may not have reached equilibrium, and no compound was checked. RPBE has no dispersion term, so can put a state that dispersion binds, as it does a large adsorbed molecule, far too high. The methods' agreement is therefore also counted without it. "], "members": [{"member": "(001)-2×1, in a cell of four dimers", "r²SCAN+rVV10": -1.01, "HSE06-D3(BJ)": -1.09, "rev-vdW-DF2": -0.84, "RPBE": -0.97}, {"member": "(110)", "r²SCAN+rVV10": -1.24, "HSE06-D3(BJ)": -1.28, "rev-vdW-DF2": -1.1, "RPBE": -1.21}, {"member": "(111)", "r²SCAN+rVV10": -1.03, "HSE06-D3(BJ)": -1.08, "rev-vdW-DF2": -0.92, "RPBE": -1.08}], "agreement": {"margin": 0.03, "all methods but RPBE": {"on_each_member's_sign": {"agree": 3, "disagree": 0}, "on_each_pair's_order": {"agree": 2, "disagree": 0, "too_close_to_tell": 1}}, "all methods": {"on_each_member's_sign": {"agree": 3, "disagree": 0}, "on_each_pair's_order": {"agree": 2, "disagree": 0, "too_close_to_tell": 1}}, "HSE06-D3(BJ) against r²SCAN+rVV10": {"on_each_member's_sign": {"agree": 3, "disagree": 0}, "on_each_pair's_order": {"agree": 2, "disagree": 0, "too_close_to_tell": 1}, "mean_difference": -0.0567, "mean_absolute_difference_as_percent_of_the_mean_size": 5.2, "mean_absolute_difference_in_changes_between_members_as_percent_of_their_mean_size": 17.4}, "rev-vdW-DF2 against r²SCAN+rVV10": {"on_each_member's_sign": {"agree": 3, "disagree": 0}, "on_each_pair's_order": {"agree": 2, "disagree": 0, "too_close_to_tell": 1}, "mean_difference": 0.14, "mean_absolute_difference_as_percent_of_the_mean_size": 12.8, "mean_absolute_difference_in_changes_between_members_as_percent_of_their_mean_size": 26.1}, "RPBE against r²SCAN+rVV10": {"on_each_member's_sign": {"agree": 3, "disagree": 0}, "on_each_pair's_order": {"agree": 2, "disagree": 0, "too_close_to_tell": 1}, "mean_difference": 0.00667, "mean_absolute_difference_as_percent_of_the_mean_size": 3.7, "mean_absolute_difference_in_changes_between_members_as_percent_of_their_mean_size": 39.1}}}]}